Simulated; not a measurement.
{"formula": "LiVHP3O10", "space_group": "P2/c", "property": "relaxed structure and formation energy", "method": {"name": "r²SCAN+U (U = 1 eV on V)", "program": "dft", "known_error": "On oxides and halides with a U in our tests, it missed measured formation enthalpies by 0.03 eV per atom and volumes by 1% on average. Its competing phases and elements may have used any of our builds. Put on one zero, their energies agreed within 0.13 meV per atom in nine of ten, but about one magnetic run in fifty ended in another state."}, "notes": ["A learned potential took the relaxation's first steps, and DFT finished it. No distortion of lower symmetry was looked for, except any that an order of spins or orbitals brings, so the crystal may be unstable against one.", "The hull is built from a list of measured and predicted phases of these elements, in the same method. Most of those were relaxed by a learned potential and then loosely by DFT, which in a few left the potential's cell as it was.", "The energies of the metals with a U, and of O₂, F₂ and Cl₂, each have a shift that is fitted to measured formation enthalpies.", "A label such as P1 counts that element's sites, in the structure's order.", "The formation energy is relative to bcc Li, V's fitted energy, H₂ molecules, black P (measured enthalpies usually start from red P or else from white P, which lies higher) and O₂'s fitted energy.", "In our tests on oxides, the gap in r²SCAN with a U missed measured ones by 0.5 eV on average, and was about as often too wide as too narrow.", "r²SCAN+U can choose the wrong magnetic order, or give one to a crystal that really has none."], "caution": "Some of these results are doubtful; see the notes after them.", "values": {"formation_energy_eV_per_atom": -2.357, "energy_above_hull_meV_per_atom": 46, "band_gap_eV": 1.73, "gap_is_direct": true, "least_direct_gap_eV": 1.73, "density_g_per_cm3": 2.42, "volume_Å3_per_atom": 13.38, "magnetic_order": "ferromagnetic", "kind_of_order_is_decided_in_this_method": false, "net_moment_μB_per_formula_unit": 2.0, "dimensions_of_bonding": 3, "is_polar": false, "nearest_neighbours_Å": {"H–O": 1.21, "P–O": 1.5, "V–O": 1.97, "Li–O": 2.08}, "neighbours": {"Li": "4 O (2 at 2.08 and 2 at 2.37 Å, the nearest two 122° apart) [LiO₄, all to one side, with angles of 67, 105, 122 and 165°]", "V": "6 O (2 at 1.97, 2 at 1.98 and 2 at 2.08 Å) [VO₆ octahedron, angles 86 to 94°]", "H": "2 O at 1.21 Å (180° apart)", "P1 and P2": "4 O at 1.50 to 1.61 Å", "O1": "1 H at 1.21 Å, 1 P at 1.54 Å and 1 Li at 2.08 Å", "O2 and O5": "1 P at 1.50 to 1.51 Å and 1 V at 1.97 to 1.98 Å (P–O–V 134°)", "O3": "1 P at 1.51 Å, 1 V at 2.08 Å (P–O–V 132°) and 1 Li at 2.37 Å", "O4": "2 P at 1.57 and 1.61 Å (136° apart)"}, "shortest_distances_of_other_pairs_Å": {"Li–V": 3.87}, "lowest_mixture_of_other_formulas": [{"formula": "VH2P3O10", "space_group": "P2_1/c", "share_of_atoms": 0.444, "formation_energy_eV_per_atom": -2.232, "structure_is_from": "the Materials Project"}, {"formula": "LiVP2O7", "space_group": "P2_1", "share_of_atoms": 0.382, "formation_energy_eV_per_atom": -2.587, "structure_is_from": "the Materials Project"}, {"formula": "Li4HP5O15", "space_group": "P-1", "share_of_atoms": 0.174, "formation_energy_eV_per_atom": -2.436, "structure_is_from": "the Materials Project"}], "energy_above_that_mixture_meV_per_atom": 46}, "structure": {"cell": {"a": 8.646, "b": 5.063, "c": 11.745, "beta": 123.61}, "sites": [["Li", "2e", 0, 0.2411, 0.25], ["V", "2b", 0.5, 0.5, 0], ["H", "2a", 0, 0, 0], ["P", "2f", 0.5, 0.7501, 0.25], ["P", "4g", 0.2521, 0.0099, 0.9837], ["O", "4g", 0.0447, 0.0428, 0.4204], ["O", "4g", 0.288, 0.2988, 0.976], ["O", "4g", 0.3196, 0.1792, 0.4206], ["O", "4g", 0.3473, 0.0535, 0.6431], ["O", "4g", 0.4175, 0.4062, 0.8118]], "relaxed_in": "r²SCAN+U (U = 1 eV on V)", "before_relaxation": {"source": "a calculated one from the Alexandria database", "space_group": "P2/c", "cell": {"a": 8.825, "b": 5.185, "c": 11.963, "beta": 124.06}, "sites": [["Li", "2e", 0, 0.2285, 0.25], ["V", "2b", 0.5, 0.5, 0], ["H", "2a", 0, 0, 0], ["P", "2f", 0.5, 0.7435, 0.25], ["P", "4g", 0.2528, 0.0014, 0.9853], ["O", "4g", 0.0457, 0.0366, 0.4221], ["O", "4g", 0.2978, 0.281, 0.9789], ["O", "4g", 0.3094, 0.1947, 0.4198], ["O", "4g", 0.3474, 0.0629, 0.6436], ["O", "4g", 0.4187, 0.409, 0.8114]]}}, "notes_on_the_results": {"notes": ["The lowest orders that were compared lie within 1 meV per magnetic atom of each other, so in this method the crystal would order only below about 10 K, if at all, unless other pairs of spins couple more strongly.", "Through its 4 O, Li shares edges with 2 P, and corners with 2 V. Through its 6 O, V shares corners with 2 Li and 6 P. Through its 4 O, P1 shares corners with 2 V and 2 P (P–O–P 136°). Through its 4 O, P2 shares an edge with 1 Li, and corners with 2 V and 1 P (P–O–P 136°).", "Another structure of this formula, one from the Materials Project in space group P1, lies 26 meV per atom above the crystal.", "The magnetic order is undecided, since the lowest states are too close to rank with confidence.", "Occupations of the d shells' natural orbitals, out of 1 for each spin, with U = 1 eV on V: V, majority 0.99 × 2, 0.25, 0.19, 0.13 and minority 0.21, 0.17, 0.10, 0.06, 0.05.", "The electrons with a U may settle in several states, and this is the lowest that a search found in this cell.", "The band gap is direct, at the zone-boundary point k = (0, 0.5, 0). Both edges of the gap belong to the majority spin. The conduction bands are as low at the zone-boundary point k = (0.5, 0.5, 0), to within 0.01 eV. Here k is in the reciprocal axes of the conventional cell."]}, "run_times": {"relaxation_and_ground_state": ["The learned potential PET-OMat, first guess at the structure, which DFT may not use (32 atoms): 13 s on 4 vCPUs (AMD EPYC).", "r²SCAN+U single point, 16 runs (spin-polarised): from 14 s (32 atoms, 18 k-points, light settings) to 88 s (64 atoms, 48 k-points) on 16 vCPUs (Intel Xeon), summing to 7.3 min.", "r²SCAN+U single point, 6 runs (32 atoms, light settings): from 20 s (12 k-points, spin-polarised) to 59 s (16 k-points, spin-polarised) on 4 vCPUs (Intel Xeon), summing to 4.2 min.", "r²SCAN+U search for the lowest filling of the orbitals, 2 runs (32 atoms, 9 k-points, spin-polarised, light settings): 56 s to 2.0 min each on 4 vCPUs (Intel Xeon).", "r²SCAN+U relaxation (32 atoms, 24 k-points, spin-polarised, 8 steps): 45 s on 16 vCPUs (Intel Xeon).", "r²SCAN+U single point with band energies, 2 runs (32 atoms, 96 k-points, spin-polarised): 41 s (bands at 29 k-points) and 54 s (bands at 77 k-points) on 16 vCPUs (Intel Xeon).", "Together these used 3.1 vCPU-hours."]}}